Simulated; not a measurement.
{"formula": "C15H18O3S2", "space_group": "Cc", "property": "Bader charges", "method": {"name": "r²SCAN+rVV10, with Bader's analysis of the density", "program": "our DFT code", "known_error": "In our tests on over 100 crystals, our DFT code's and VASP's mean charges of an element differed by 0.01 e in the median, and by about 0.3 e at most, in perchlorates, where our DFT code's match a calculation with all the electrons."}, "notes": ["Sites are numbered by element in the order of the structure's list, and are given only where an element's atoms differ by 0.05 e or more.", "A Bader charge is not an oxidation state: in a salt it's usually smaller, and in an alloy it also counts how the atoms share the space.", "Our own script averages the atoms' charges, and gives any maximum of the density on a bond between two like atoms of a non-metal or metalloid to those atoms.", "The remaining notes are on the crystal's structure and ground state.", "In a crystal of molecules, the gap in r²SCAN+rVV10 was typically 35 to 45% narrower than by G₀W₀ in our tests."], "structure": {"cell": {"a": 7.744, "b": 15.068, "c": 12.598, "beta": 103.39}, "sites": [["C", "4a", 0, 0.0221, 0], ["C", "4a", 0.0363, 0.106, 0.9396], ["C", "4a", 0.0643, 0.3321, 0.7931], ["C", "4a", 0.0968, 0.2799, 0.9879], ["C", "4a", 0.0978, 0.1807, 0.0233], ["C", "4a", 0.1598, 0.2958, 0.8853], ["C", "4a", 0.1789, 0.088, 0.776], ["C", "4a", 0.1892, 0.0877, 0.8862], ["C", "4a", 0.2211, 0.3314, 0.0803], ["C", "4a", 0.3489, 0.2805, 0.8823], ["C", "4a", 0.3612, 0.0622, 0.9467], ["C", "4a", 0.3908, 0.306, 0.7902], ["C", "4a", 0.3681, 0.3691, 0.3548], ["C", "4a", 0.4076, 0.1842, 0.4789], ["C", "4a", 0.4752, 0.0436, 0.8819], ["H", "4a", 0.0668, 0.1044, 0.7106], ["H", "4a", 0.1109, 0.4786, 0.4059], ["H", "4a", 0.1188, 0, 0.0583], ["H", "4a", 0.1687, 0.3276, 0.1531], ["H", "4a", 0.2259, 0.4011, 0.0578], ["H", "4a", 0.261, 0.3532, 0.3945], ["H", "4a", 0.355, 0.3038, 0.0994], ["H", "4a", 0.3112, 0.2105, 0.4092], ["H", "4a", 0.3268, 0.4257, 0.3008], ["H", "4a", 0.3626, 0.2007, 0.5523], ["H", "4a", 0.3985, 0.0569, 0.0348], ["H", "4a", 0.3888, 0.313, 0.3051], ["H", "4a", 0.4101, 0.1122, 0.4712], ["H", "4a", 0.4425, 0.2507, 0.9505], ["H", "4a", 0.3977, 0.4653, 0.545], ["H", "4a", 0.4264, 0.1485, 0.2706], ["H", "4a", 0.4564, 0.4694, 0.9403], ["H", "4a", 0.5147, 0.3033, 0.7646], ["O", "4a", 0.1448, 0.1633, 0.1197], ["O", "4a", 0.1452, 0.2937, 0.605], ["O", "4a", 0.2173, 0.4435, 0.6817], ["S", "4a", 0.1993, 0.3494, 0.7008], ["S", "4a", 0.3753, 0.0577, 0.7467]], "relaxed_in": "r²SCAN+rVV10", "starting_structure": "a measured one from the Crystallography Open Database"}, "values": {"mean_charges_e": {"C": -0.01, "H": 0.06, "O": -1.31, "S": 1.46}, "charges_of_unlike_sites_e": {"C1": -0.02, "C2": 0.06, "C3": -0.26, "C4": 0.05, "C5": 1.01, "C6": 0.01, "C7": -0.27, "C8": -0.01, "C9": -0.02, "C10": -0.01, "C11": -0.02, "C12": -0.25, "C13": -0.04, "C14": -0.04, "C15": -0.28, "H1": 0.11, "H2": 0.1, "H3": 0.02, "H4": 0.04, "H5": 0.03, "H6": 0.02, "H7": 0.02, "H8": 0.01, "H9": 0.05, "H10": 0.05, "H11": 0.08, "H12": 0.02, "H13": 0.04, "H14": 0.14, "H15": 0.04, "H16": 0.15, "H17": 0.01, "H18": 0.16, "O1": -1.2, "O2": -1.36, "O3": -1.36, "S1": 2.63, "S2": 0.29}, "mean_basin_volumes_Å3": {"C": 9.7, "H": 6.4, "O": 19.0, "S": 16.6}}, "ground_state": {"method": "r²SCAN+rVV10", "program": "our DFT code", "energy_above_hull_meV_per_atom": 212, "magnetic_order": "none"}, "notes_on_the_results": {"notes": ["The basins leave out 2% of the cell, where the density is under 0.001 electrons per bohr³.", "The remaining notes are on the crystal's structure and ground state.", "Its volume ends 7% smaller than in the measured structure from which it began. The calculation leaves out thermal and zero-point expansion."]}, "run_times": {"this_property": ["Our DFT code, r²SCAN+rVV10 single point with Bader charges (76 atoms, 75 k-points): 51 s on 16 vCPUs (Intel Xeon)."]}}